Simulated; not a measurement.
{"material": "amorphous Si₀.₈Al₀.₂O₀.₇₆N₀.₇₆ on Si₃Ge", "family": "amorphous insulators on silicon, germanium and other cubic channels", "design": {"channel": "Si3Ge", "host": "Si", "guest": "Al", "share": 0.2, "nitrogen": 0.5}, "what": "one periodic stack of amorphous Si₀.₈Al₀.₂O₀.₇₆N₀.₇₆ and Si₃Ge(001), with two interfaces", "formula": "Al12Ge24N52O52Si112", "method": "A stack is periodic, with two abrupt interfaces on Si₃Ge(001), and has no native oxide, interlayer, hydrogen or fixed charge. The insulator has just enough extra anions to take the electrons of the faces' cut bonds. The channel is an unstrained, ordered cell of eight atoms, and not a random alloy. The insulator was melted and quenched between the faces by the learned potential PET-MAD, with every mass set to 25 u, under restraints that keep the channel whole, its back bonds free of anions, the anions apart and the film unpolarised. Then r²SCAN relaxed it for up to about eight steps at one k-point, with the channel's inner planes held, and lined up the two sides by the potentials at their atoms. The insulator's edges are medians over 5 cells of the glass alone, which PET-MAD quenched and r²SCAN relaxed. They are from PBE0 with 1/ε∞ of exact exchange, in one snapshot of PET-MAD's zero-point and 300 K vibrations. The channel's edges are HSE06's at r²SCAN's lattice, with the valence edge raised as spin–orbit coupling raises r²SCAN's. The code is our DFT code, but for the channel's lattice and spin–orbit shift and the glass's ε∞, which are VASP's.", "check_against_measurements": {"summary": "This method failed its check, against internal photoemission from one group on 12 channels and photoemission from seven groups on silicon. Between channels, a change in the insulator's conduction edge over the channel's valence edge was 0.68 eV off (root mean square), where 0.5 was allowed and predicting no change gives 0.70. A change of insulator was 0.69 eV off for electrons, against 0.64, and 0.87 for holes, against 0.92. Without silica, both were about twice as far off as predicting no change. Against internal photoemission, the conduction edges of insulators other than silica lay 0.5 eV too low on silicon, on average, and 0.5 eV too high on germanium. Barriers for holes were 0.7 eV too high on average, and Al₂O₃'s and HfO₂'s on silicon 0.9 to 2.3 eV too high. Nine of the alloy channels weren't compared, SiGe among them. The channel's gap, which the barrier for electrons subtracts, is unchecked, as are the density, the permittivity and the bonds.", "properties": {}}, "caveats": ["The potential feels no long-range field, and it sets where the ions near the interface end up, and so the interface's dipole. Melting eight pairs again in r²SCAN moved their mean barriers by up to 0.7 eV, and the standard errors leave that out.", "A stack has a gap if r²SCAN gives it over 0.3 eV at its one k-point. The others are averaged in, and the mean is unsound if they are the majority.", "By our own rule, a cell is partly crystallised if its cations' strongest Bragg peak is over half a perfect crystal's. Glassy ones have 0.15 to 0.4 of it, and some lie between.", "The hybrid's gaps of these glasses can miss those of real films by about 2 eV either way. Silica's is 9.9 eV against a measured 8.9 (Afanas'ev and Stesmans, 2000)."], "against_photoemission": "This very pair wasn't compared. In the check's Si₀.₅₇Hf₀.₄₃O₁.₂₆N₀.₄₉ on Si, the insulator's conduction edge over the channel's valence edge is 0.38 eV above one group's measured value, and the barrier for holes is 0.60 eV above one group's measured value. Nitrogen moves the valence edge, and this design may miss by another amount.", "this_stack": {"electron_barrier_ev": null, "hole_barrier_ev": null, "r2scan_gap_at_one_k_point_ev": 0.07}, "mean_of_all_stacks": {"electron_barrier_ev": null, "hole_barrier_ev": null, "percent_with_a_gap": 0.0}, "partly_crystallised": false, "strongest_bragg_peak_of_the_cations": 0.191, "mean_atom_of_the_channel_faces": {"bonds_to_insulator_anions": 1.875, "bonds_to_insulator_cations": 0.125, "bonds_along_the_face": 0.125, "share_with_under_four_bonds": 0.062}, "largest_force_left_ev_angstrom": 0.077, "quench_ps": 13.8, "structure_from_learned_potential": {"lattice_angstrom": [[10.99, 0.0, 0.0], [0.0, 10.99, 0.0], [0.0, 0.0, 33.07]], "sites_fractional": [["Si", 0.9921, 0.9754, 0.4113], ["Si", 0.2836, 0.273, 0.4086], ["Si", 0.0098, 0.4734, 0.4286], ["Si", 0.2859, 0.7529, 0.4131], ["Si", 0.5594, 0.0341, 0.4235], ["Si", 0.6967, 0.2113, 0.4232], ["Si", 0.4835, 0.487, 0.4131], ["Si", 0.784, 0.7695, 0.413], ["Ge", 0.119, 0.3678, 0.3735], ["Si", 0.3982, 0.1205, 0.3769], ["Ge", 0.1385, 0.8712, 0.3717], ["Si", 0.3828, 0.6213, 0.3686], ["Ge", 0.6246, 0.3644, 0.3752], ["Si", 0.8691, 0.1273, 0.3789], ["Ge", 0.6301, 0.8782, 0.3757], ["Si", 0.8987, 0.6175, 0.3785], ["Si", 0.9924, 0.2441, 0.3333], ["Ge", 0.2612, 0.0091, 0.3327], ["Si", 0.0031, 0.7467, 0.3326], ["Ge", 0.2455, 0.499, 0.3314], ["Si", 0.5007, 0.2494, 0.3315], ["Ge", 0.7541, 0.004, 0.3326], ["Si", 0.5056, 0.7541, 0.3319], ["Ge", 0.7571, 0.5013, 0.3359], ["Si", 0.1236, 0.1264, 0.2908], ["Si", 0.3764, 0.3736, 0.2908], ["Si", 0.1236, 0.6264, 0.2908], ["Si", 0.3764, 0.8736, 0.2908], ["Si", 0.6236, 0.1264, 0.2908], ["Si", 0.8764, 0.3736, 0.2908], ["Si", 0.6236, 0.6264, 0.2908], ["Si", 0.8764, 0.8736, 0.2908], ["Si", 0.9986, 0.0014, 0.2502], ["Si", 0.2514, 0.2486, 0.2502], ["Si", 0.9986, 0.5014, 0.2502], ["Si", 0.2514, 0.7486, 0.2502], ["Si", 0.4986, 0.0014, 0.2502], ["Si", 0.7514, 0.2486, 0.2502], ["Si", 0.4986, 0.5014, 0.2502], ["Si", 0.7514, 0.7486, 0.2502], ["Ge", 0.1236, 0.3736, 0.2086], ["Si", 0.3764, 0.1264, 0.2086], ["Ge", 0.1236, 0.8736, 0.2086], ["Si", 0.3764, 0.6264, 0.2086], ["Ge", 0.6236, 0.3736, 0.2086], ["Si", 0.8764, 0.1264, 0.2086], ["Ge", 0.6236, 0.8736, 0.2086], ["Si", 0.8764, 0.6264, 0.2086], ["Si", 0.9986, 0.2486, 0.1662], ["Ge", 0.2514, 0.0014, 0.1662], ["Si", 0.9986, 0.7486, 0.1662], ["Ge", 0.2514, 0.5014, 0.1662], ["Si", 0.4986, 0.2486, 0.1662], ["Ge", 0.7514, 0.0014, 0.1662], ["Si", 0.4986, 0.7486, 0.1662], ["Ge", 0.7514, 0.5014, 0.1662], ["Si", 0.1236, 0.1264, 0.1246], ["Si", 0.3764, 0.3736, 0.1246], ["Si", 0.1236, 0.6264, 0.1246], ["Si", 0.3764, 0.8736, 0.1246], ["Si", 0.6236, 0.1264, 0.1246], ["Si", 0.8764, 0.3736, 0.1246], ["Si", 0.6236, 0.6264, 0.1246], ["Si", 0.8764, 0.8736, 0.1246], ["Si", 0.9949, 0.0113, 0.0835], ["Si", 0.2472, 0.25, 0.0836], ["Si", 0.0047, 0.4975, 0.0808], ["Si", 0.2576, 0.7378, 0.0842], ["Si", 0.5058, 0.0008, 0.0841], ["Si", 0.7549, 0.241, 0.0826], ["Si", 0.499, 0.5048, 0.084], ["Si", 0.7507, 0.7497, 0.0837], ["Ge", 0.1326, 0.3662, 0.035], ["Si", 0.3792, 0.1287, 0.0459], ["Ge", 0.1251, 0.8728, 0.0513], ["Si", 0.3871, 0.6237, 0.0371], ["Ge", 0.6218, 0.371, 0.0461], ["Si", 0.8812, 0.1299, 0.0345], ["Ge", 0.634, 0.8783, 0.0403], ["Si", 0.8767, 0.6292, 0.0422], ["Si", 0.9718, 0.2892, 0.9898], ["Ge", 0.2657, 0.9798, 0.0092], ["Si", 0.0107, 0.7606, 0.0058], ["Ge", 0.306, 0.45, 0.9897], ["Si", 0.4958, 0.2518, 0.0035], ["Ge", 0.8029, 0.9528, 0.9909], ["Si", 0.4844, 0.7836, 0.9985], ["Ge", 0.754, 0.4855, 0.0023], ["Al", 0.6968, 0.2787, 0.6193], ["N", 0.883, 0.8491, 0.8797], ["Si", 0.4934, 0.3169, 0.6614], ["Si", 0.12, 0.0259, 0.8519], ["O", 0.127, 0.4566, 0.8199], ["Al", 0.9187, 0.7554, 0.9242], ["O", 0.3256, 0.41, 0.511], ["N", 0.1954, 0.5814, 0.6951], ["Si", 0.7667, 0.4038, 0.4798], ["O", 0.0084, 0.1799, 0.6949], ["N", 0.9219, 0.8429, 0.9725], ["Si", 0.6415, 0.2347, 0.7106], ["O", 0.1795, 0.6199, 0.7676], ["N", 0.5368, 0.9728, 0.4677], ["Al", 0.3448, 0.2219, 0.7339], ["N", 0.9922, 0.9901, 0.8227], ["Si", 0.7264, 0.0521, 0.7607], ["Si", 0.3321, 0.2025, 0.8342], ["N", 0.541, 0.7302, 0.5068], ["O", 0.9171, 0.7317, 0.7005], ["N", 0.1469, 0.8398, 0.712], ["Si", 0.0049, 0.8361, 0.6846], ["O", 0.5074, 0.4378, 0.5557], ["O", 0.7449, 0.9117, 0.7757], ["Si", 0.2696, 0.7857, 0.5434], ["N", 0.1601, 0.732, 0.4375], ["N", 0.6887, 0.9191, 0.6396], ["Si", 0.7703, 0.4122, 0.6942], ["N", 0.7388, 0.0041, 0.9401], ["O", 0.4473, 0.0856, 0.8378], ["Al", 0.958, 0.2396, 0.6503], ["N", 0.6951, 0.2774, 0.4682], ["Si", 0.1232, 0.6498, 0.4781], ["Al", 0.43, 0.6403, 0.8112], ["N", 0.4179, 0.8628, 0.8733], ["Si", 0.1263, 0.1299, 0.936], ["Si", 0.9983, 0.8354, 0.8427], ["N", 0.5598, 0.7491, 0.8116], ["N", 0.3951, 0.3024, 0.8692], ["O", 0.9602, 0.2389, 0.847], ["N", 0.809, 0.1512, 0.7893], ["N", 0.6521, 0.3435, 0.668], ["Si", 0.1482, 0.6064, 0.8175], ["O", 0.7404, 0.0115, 0.5651], ["Al", 0.0454, 0.9586, 0.5407], ["Si", 0.7817, 0.0183, 0.6677], ["Si", 0.2547, 0.402, 0.4697], ["N", 0.6344, 0.9325, 0.8696], ["Si", 0.3996, 0.3402, 0.5475], ["N", 0.3859, 0.2365, 0.7875], ["O", 0.2407, 0.5126, 0.945], ["O", 0.344, 0.8721, 0.5109], ["Si", 0.1622, 0.6385, 0.94], ["O", 0.9101, 0.9536, 0.6828], ["Si", 0.6676, 0.7811, 0.7746], ["Si", 0.6438, 0.4919, 0.562], ["Si", 0.8956, 0.1089, 0.8273], ["O", 0.0437, 0.8049, 0.6386], ["Si", 0.891, 0.5807, 0.7956], ["N", 0.1692, 0.8745, 0.5675], ["N", 0.2096, 0.2523, 0.4564], ["O", 0.0762, 0.0509, 0.8984], ["N", 0.9557, 0.5342, 0.7493], ["Si", 0.7761, 0.9582, 0.891], ["O", 0.8851, 0.1938, 0.5556], ["O", 0.0668, 0.2551, 0.7688], ["N", 0.4418, 0.1946, 0.5393], ["N", 0.0908, 0.1197, 0.5238], ["Si", 0.5192, 0.7195, 0.5579], ["Al", 0.9102, 0.5147, 0.9316], ["Si", 0.0306, 0.2254, 0.5584], ["O", 0.4725, 0.4928, 0.8171], ["Si", 0.1276, 0.1436, 0.4771], ["Si", 0.6949, 0.3924, 0.9164], ["O", 0.6017, 0.1552, 0.9874], ["N", 0.8997, 0.866, 0.4309], ["O", 0.839, 0.401, 0.8987], ["O", 0.3667, 0.7201, 0.7357], ["O", 0.7604, 0.56, 0.6951], ["Al", 0.7587, 0.324, 0.792], ["N", 0.4173, 0.3217, 0.9638], ["O", 0.7133, 0.243, 0.924], ["O", 0.8004, 0.6457, 0.9291], ["N", 0.2037, 0.3497, 0.7143], ["O", 0.979, 0.6735, 0.4862], ["Si", 0.635, 0.1205, 0.9416], ["N", 0.0034, 0.6812, 0.8223], ["N", 0.1346, 0.499, 0.4622], ["Al", 0.8912, 0.2385, 0.9001], ["N", 0.7276, 0.3377, 0.738], ["O", 0.5882, 0.802, 0.7331], ["Si", 0.161, 0.355, 0.5954], ["N", 0.0049, 0.2273, 0.9427], ["O", 0.8323, 0.4559, 0.8137], ["Si", 0.5236, 0.1766, 0.8008], ["Si", 0.4936, 0.0011, 0.8781], ["Si", 0.246, 0.4514, 0.6741], ["N", 0.4854, 0.2346, 0.7055], ["N", 0.7183, 0.0916, 0.7092], ["N", 0.026, 0.6238, 0.9176], ["N", 0.9847, 0.9944, 0.591], ["N", 0.8872, 0.429, 0.4523], ["N", 0.3622, 0.3983, 0.4297], ["Si", 0.1045, 0.9161, 0.6128], ["O", 0.0898, 0.3623, 0.5493], ["Si", 0.6422, 0.6343, 0.4824], ["N", 0.7011, 0.5139, 0.5113], ["Si", 0.5161, 0.3822, 0.8452], ["Al", 0.0914, 0.2955, 0.8186], ["N", 0.7544, 0.7263, 0.4628], ["Si", 0.8532, 0.6278, 0.7263], ["O", 0.3748, 0.7135, 0.5689], ["Si", 0.2766, 0.7879, 0.8712], ["N", 0.6199, 0.6331, 0.5851], ["Si", 0.4642, 0.7973, 0.7065], ["O", 0.1626, 0.447, 0.6332], ["O", 0.0791, 0.045, 0.446], ["O", 0.8246, 0.0949, 0.8733], ["Si", 0.6482, 0.6425, 0.9347], ["Si", 0.391, 0.2415, 0.9188], ["O", 0.5811, 0.0798, 0.7708], ["N", 0.23, 0.104, 0.7206], ["Al", 0.6163, 0.7571, 0.6292], ["N", 0.8917, 0.4176, 0.9782], ["O", 0.3827, 0.9197, 0.6974], ["O", 0.3025, 0.3416, 0.5846], ["N", 0.5788, 0.7361, 0.9643], ["N", 0.19, 0.1574, 0.8365], ["O", 0.9338, 0.8914, 0.5109], ["N", 0.4979, 0.1123, 0.9155], ["O", 0.407, 0.7922, 0.4379], ["O", 0.5656, 0.5667, 0.4451], ["O", 0.2526, 0.1931, 0.921], ["Si", 0.4605, 0.8492, 0.481], ["O", 0.377, 0.8815, 0.9854], ["O", 0.7278, 0.3927, 0.5844], ["Si", 0.4945, 0.1388, 0.5814], ["O", 0.248, 0.7362, 0.9163], ["O", 0.5969, 0.4279, 0.8831], ["O", 0.6026, 0.6762, 0.8878], ["O", 0.1311, 0.6925, 0.9855], ["O", 0.8861, 0.374, 0.6668], ["O", 0.202, 0.6767, 0.5182], ["O", 0.5564, 0.8477, 0.5828], ["O", 0.3887, 0.4223, 0.6614], ["N", 0.2822, 0.6688, 0.8363], ["N", 0.5273, 0.2358, 0.6188], ["Si", 0.6279, 0.9741, 0.5948], ["Al", 0.1118, 0.4906, 0.7363], ["Si", 0.8591, 0.0768, 0.5861], ["N", 0.1557, 0.8729, 0.8536], ["Si", 0.2202, 0.7017, 0.7248], ["Si", 0.5614, 0.7936, 0.8613], ["O", 0.1942, 0.9813, 0.6471], ["N", 0.0706, 0.2347, 0.6086], ["O", 0.5042, 0.7338, 0.6648], ["N", 0.7815, 0.6732, 0.7706], ["Si", 0.8945, 0.7926, 0.4782], ["N", 0.8123, 0.1433, 0.6318], ["Si", 0.1163, 0.213, 0.7243], ["N", 0.6129, 0.2854, 0.8198], ["O", 0.1612, 0.0468, 0.974], ["N", 0.6583, 0.492, 0.9533], ["Si", 0.2393, 0.9676, 0.6953]]}, "structure_after_r2scan": {"lattice_angstrom": [[10.99, 0.0, 0.0], [0.0, 10.99, 0.0], [0.0, 0.0, 33.07]], "sites_fractional": [["Si", 0.9752, 0.9947, 0.4121], ["Si", 0.2778, 0.2803, 0.4113], ["Si", 0.0019, 0.4884, 0.4282], ["Si", 0.3126, 0.7495, 0.4127], ["Si", 0.5607, 0.0465, 0.4256], ["Si", 0.697, 0.2208, 0.4243], ["Si", 0.4832, 0.4896, 0.4147], ["Si", 0.7735, 0.7788, 0.4136], ["Ge", 0.1132, 0.373, 0.3735], ["Si", 0.3905, 0.1212, 0.3791], ["Ge", 0.1098, 0.8678, 0.3771], ["Si", 0.39, 0.6195, 0.3669], ["Ge", 0.6189, 0.3656, 0.3762], ["Si", 0.8609, 0.1401, 0.3782], ["Ge", 0.6219, 0.8846, 0.3753], ["Si", 0.885, 0.6202, 0.3781], ["Si", 0.9923, 0.2457, 0.3326], ["Ge", 0.2558, 0.9973, 0.3368], ["Si", 0.9957, 0.7415, 0.3325], ["Ge", 0.2447, 0.4993, 0.3316], ["Si", 0.4964, 0.2469, 0.3324], ["Ge", 0.7533, 0.0055, 0.3326], ["Si", 0.5078, 0.7566, 0.3306], ["Ge", 0.7516, 0.499, 0.3354], ["Si", 0.1236, 0.1264, 0.2908], ["Si", 0.3764, 0.3736, 0.2908], ["Si", 0.1236, 0.6264, 0.2908], ["Si", 0.3764, 0.8736, 0.2908], ["Si", 0.6236, 0.1264, 0.2908], ["Si", 0.8764, 0.3736, 0.2908], ["Si", 0.6236, 0.6264, 0.2908], ["Si", 0.8764, 0.8736, 0.2908], ["Si", 0.9986, 0.0014, 0.2502], ["Si", 0.2514, 0.2486, 0.2502], ["Si", 0.9986, 0.5014, 0.2502], ["Si", 0.2514, 0.7486, 0.2502], ["Si", 0.4986, 0.0014, 0.2502], ["Si", 0.7514, 0.2486, 0.2502], ["Si", 0.4986, 0.5014, 0.2502], ["Si", 0.7514, 0.7486, 0.2502], ["Ge", 0.1236, 0.3736, 0.2086], ["Si", 0.3764, 0.1264, 0.2086], ["Ge", 0.1236, 0.8736, 0.2086], ["Si", 0.3764, 0.6264, 0.2086], ["Ge", 0.6236, 0.3736, 0.2086], ["Si", 0.8764, 0.1264, 0.2086], ["Ge", 0.6236, 0.8736, 0.2086], ["Si", 0.8764, 0.6264, 0.2086], ["Si", 0.9986, 0.2486, 0.1662], ["Ge", 0.2514, 0.0014, 0.1662], ["Si", 0.9986, 0.7486, 0.1662], ["Ge", 0.2514, 0.5014, 0.1662], ["Si", 0.4986, 0.2486, 0.1662], ["Ge", 0.7514, 0.0014, 0.1662], ["Si", 0.4986, 0.7486, 0.1662], ["Ge", 0.7514, 0.5014, 0.1662], ["Si", 0.1236, 0.1264, 0.1246], ["Si", 0.3764, 0.3736, 0.1246], ["Si", 0.1236, 0.6264, 0.1246], ["Si", 0.3764, 0.8736, 0.1246], ["Si", 0.6236, 0.1264, 0.1246], ["Si", 0.8764, 0.3736, 0.1246], ["Si", 0.6236, 0.6264, 0.1246], ["Si", 0.8764, 0.8736, 0.1246], ["Si", 0.9926, 0.013, 0.0841], ["Si", 0.2438, 0.2518, 0.0839], ["Si", 0.002, 0.4983, 0.0809], ["Si", 0.2548, 0.7393, 0.0844], ["Si", 0.5035, 0.0024, 0.0846], ["Si", 0.7513, 0.2423, 0.0828], ["Si", 0.4964, 0.5072, 0.0843], ["Si", 0.7481, 0.7517, 0.0842], ["Ge", 0.1261, 0.3646, 0.0346], ["Si", 0.3725, 0.1273, 0.0468], ["Ge", 0.1196, 0.8729, 0.0517], ["Si", 0.3815, 0.6245, 0.0377], ["Ge", 0.6151, 0.3705, 0.0466], ["Si", 0.8761, 0.1303, 0.0349], ["Ge", 0.6286, 0.8788, 0.0407], ["Si", 0.8714, 0.6294, 0.0426], ["Si", 0.9627, 0.289, 0.9906], ["Ge", 0.2583, 0.9809, 0.0095], ["Si", 0.0031, 0.761, 0.0066], ["Ge", 0.2982, 0.4519, 0.991], ["Si", 0.4875, 0.2509, 0.0049], ["Ge", 0.795, 0.9548, 0.9919], ["Si", 0.4765, 0.7839, 0.9998], ["Ge", 0.7465, 0.4869, 0.0039], ["Al", 0.6808, 0.2813, 0.6197], ["N", 0.8704, 0.8503, 0.8812], ["Si", 0.4761, 0.3175, 0.6614], ["Si", 0.1058, 0.0279, 0.8524], ["O", 0.1122, 0.4592, 0.8192], ["Al", 0.9068, 0.7554, 0.9251], ["O", 0.3076, 0.4343, 0.5116], ["N", 0.1815, 0.5852, 0.6958], ["Si", 0.7663, 0.4136, 0.4822], ["O", 0.9912, 0.1834, 0.695], ["N", 0.912, 0.8425, 0.974], ["Si", 0.6243, 0.2371, 0.711], ["O", 0.1616, 0.6271, 0.7674], ["N", 0.5459, 0.9797, 0.4693], ["Al", 0.3284, 0.2248, 0.7345], ["N", 0.9769, 0.9923, 0.8241], ["Si", 0.7108, 0.0551, 0.761], ["Si", 0.3173, 0.2052, 0.8355], ["N", 0.5399, 0.7373, 0.5094], ["O", 0.9037, 0.7329, 0.6997], ["N", 0.1306, 0.8449, 0.7115], ["Si", 0.9894, 0.8393, 0.6837], ["O", 0.4933, 0.4505, 0.5555], ["O", 0.7272, 0.9156, 0.7771], ["Si", 0.2647, 0.8042, 0.5409], ["N", 0.1673, 0.7709, 0.4244], ["N", 0.6694, 0.9269, 0.6396], ["Si", 0.7519, 0.4155, 0.6949], ["N", 0.7273, 0.0039, 0.9413], ["O", 0.4328, 0.0882, 0.8389], ["Al", 0.9418, 0.2455, 0.6507], ["N", 0.6993, 0.286, 0.4697], ["Si", 0.1248, 0.6831, 0.4671], ["Al", 0.4151, 0.6414, 0.8121], ["N", 0.4042, 0.8639, 0.8742], ["Si", 0.1151, 0.1296, 0.937], ["Si", 0.984, 0.8373, 0.8434], ["N", 0.5451, 0.75, 0.8125], ["N", 0.3817, 0.3039, 0.8709], ["O", 0.9459, 0.2407, 0.8475], ["N", 0.7924, 0.1542, 0.79], ["N", 0.6343, 0.3459, 0.6685], ["Si", 0.1327, 0.6098, 0.8172], ["O", 0.7258, 0.0136, 0.5657], ["Al", 0.0326, 0.969, 0.5405], ["Si", 0.7649, 0.023, 0.6677], ["Si", 0.2459, 0.4221, 0.4689], ["N", 0.6211, 0.9333, 0.8709], ["Si", 0.3822, 0.3567, 0.5468], ["N", 0.3691, 0.2374, 0.7885], ["O", 0.2305, 0.5136, 0.9466], ["O", 0.3548, 0.8956, 0.5148], ["Si", 0.1519, 0.6391, 0.9408], ["O", 0.8924, 0.9551, 0.6821], ["Si", 0.6511, 0.7844, 0.775], ["Si", 0.6314, 0.4997, 0.5634], ["Si", 0.88, 0.1116, 0.8276], ["O", 0.0306, 0.8091, 0.6376], ["Si", 0.8744, 0.584, 0.796], ["N", 0.1578, 0.8822, 0.5662], ["N", 0.1941, 0.2722, 0.4579], ["O", 0.066, 0.0506, 0.8995], ["N", 0.9395, 0.5379, 0.7499], ["Si", 0.7633, 0.9591, 0.892], ["O", 0.8691, 0.1992, 0.5565], ["O", 0.0514, 0.2539, 0.7693], ["N", 0.4238, 0.2114, 0.5376], ["N", 0.0759, 0.1313, 0.5242], ["Si", 0.5047, 0.7232, 0.5594], ["Al", 0.8981, 0.5147, 0.9327], ["Si", 0.0137, 0.2338, 0.5592], ["O", 0.457, 0.4946, 0.8194], ["Si", 0.112, 0.1614, 0.4777], ["Si", 0.683, 0.3918, 0.9179], ["O", 0.5916, 0.1535, 0.9887], ["N", 0.8792, 0.8864, 0.4311], ["O", 0.8274, 0.4001, 0.9004], ["O", 0.3501, 0.726, 0.7357], ["O", 0.7426, 0.5634, 0.6961], ["Al", 0.7417, 0.3274, 0.7924], ["N", 0.4074, 0.322, 0.9657], ["O", 0.7006, 0.2431, 0.926], ["O", 0.7886, 0.6462, 0.9299], ["N", 0.1855, 0.3543, 0.7149], ["O", 0.9835, 0.7032, 0.4762], ["Si", 0.6229, 0.1196, 0.9427], ["N", 0.9876, 0.683, 0.8234], ["N", 0.138, 0.5301, 0.455], ["Al", 0.8808, 0.2385, 0.9006], ["N", 0.709, 0.3407, 0.7385], ["O", 0.5707, 0.8075, 0.7339], ["Si", 0.1433, 0.3642, 0.5954], ["N", 0.9938, 0.2265, 0.9436], ["O", 0.8156, 0.4595, 0.8145], ["Si", 0.5081, 0.1804, 0.8011], ["Si", 0.4801, 0.0023, 0.8788], ["Si", 0.2288, 0.4555, 0.6742], ["N", 0.4681, 0.2371, 0.7059], ["N", 0.7031, 0.0947, 0.7098], ["N", 0.014, 0.6239, 0.9201], ["N", 0.9713, 1.0, 0.591], ["N", 0.8922, 0.4472, 0.4584], ["N", 0.3595, 0.404, 0.4313], ["Si", 0.0914, 0.9209, 0.612], ["O", 0.0692, 0.3725, 0.5501], ["Si", 0.6375, 0.6402, 0.4842], ["N", 0.6957, 0.5218, 0.5135], ["Si", 0.5026, 0.3839, 0.847], ["Al", 0.0761, 0.2982, 0.8184], ["N", 0.7477, 0.7329, 0.4634], ["Si", 0.8381, 0.6315, 0.7262], ["O", 0.3576, 0.7153, 0.5661], ["Si", 0.2623, 0.7892, 0.8713], ["N", 0.605, 0.6396, 0.5875], ["Si", 0.4476, 0.8032, 0.7068], ["O", 0.1442, 0.4546, 0.6336], ["O", 0.0663, 0.0608, 0.4463], ["O", 0.8108, 0.0965, 0.8742], ["Si", 0.637, 0.6418, 0.9356], ["Si", 0.3798, 0.2425, 0.9201], ["O", 0.5656, 0.0849, 0.7709], ["N", 0.2134, 0.1079, 0.7209], ["Al", 0.6001, 0.7653, 0.6298], ["N", 0.8835, 0.4182, 0.9799], ["O", 0.367, 0.926, 0.6977], ["O", 0.285, 0.3551, 0.5839], ["N", 0.5736, 0.736, 0.9666], ["N", 0.1748, 0.1613, 0.8381], ["O", 0.9183, 0.9008, 0.5123], ["N", 0.4854, 0.1121, 0.9169], ["O", 0.4121, 0.7922, 0.4437], ["O", 0.5616, 0.5711, 0.4469], ["O", 0.2422, 0.1928, 0.9233], ["Si", 0.468, 0.8605, 0.4849], ["O", 0.37, 0.8822, 0.9863], ["O", 0.7112, 0.3975, 0.5859], ["Si", 0.4808, 0.1511, 0.5782], ["O", 0.2357, 0.7368, 0.9166], ["O", 0.5847, 0.4276, 0.8849], ["O", 0.5883, 0.6778, 0.8893], ["O", 0.1239, 0.6945, 0.9864], ["O", 0.8688, 0.3782, 0.6679], ["O", 0.2061, 0.7174, 0.5054], ["O", 0.5341, 0.8542, 0.5843], ["O", 0.3709, 0.4226, 0.6616], ["N", 0.2667, 0.6703, 0.8367], ["N", 0.5108, 0.2357, 0.6189], ["Si", 0.6091, 0.9812, 0.5942], ["Al", 0.0962, 0.4963, 0.7364], ["Si", 0.844, 0.0805, 0.5864], ["N", 0.141, 0.8746, 0.8544], ["Si", 0.2044, 0.7073, 0.7245], ["Si", 0.5482, 0.7948, 0.8622], ["O", 0.18, 0.9859, 0.6468], ["N", 0.0552, 0.2429, 0.6092], ["O", 0.4885, 0.739, 0.6654], ["N", 0.7666, 0.6779, 0.7706], ["Si", 0.8817, 0.8104, 0.4772], ["N", 0.7971, 0.1475, 0.6322], ["Si", 0.0995, 0.2166, 0.7242], ["N", 0.5975, 0.2874, 0.8211], ["O", 0.1491, 0.046, 0.9753], ["N", 0.6486, 0.4916, 0.955], ["Si", 0.2232, 0.9727, 0.6951]]}, "definitions": "The barrier for holes is the channel's valence edge less the insulator's, and that for electrons is the insulator's conduction edge less the channel's. By our own rule, the glass's valence edge passes over one filled level for every 20 anions, which in oxides usually puts it 0.2 to 0.7 eV under the highest, and with nitrogen can put it further. Its conduction edge passes over up to as many empty levels that are spread over fewer than ten atoms.", "notes_on_the_results": {"why_null": "Most of this design's stacks have no gap, so charge can cross their interfaces and pin the line-up. The mean barriers are left null, as are those of each stack with no gap."}, "run_times": ["r²SCAN and HSE06 on the channel's crystal in our DFT code (8 atoms): 120 s on 16 vCPUs (Intel Xeon).", "melt, quench and vibrations of the glass with PET-MAD, 6 runs (126 atoms): 1,090 to 1,171 s each on 4 vCPUs (Intel Xeon).", "r²SCAN relaxation of the glass in our DFT code, 5 runs (126 atoms): 115 to 308 s each on 16 vCPUs (AMD EPYC, Intel Xeon).", "levels of the glass in our DFT code, once with HSE06 and twice with dielectric-dependent PBE0, 5 runs (126 atoms): 149 to 231 s each on 16 vCPUs (AMD EPYC).", "r²SCAN relaxation of the glass in our DFT code, with no result: 765 s on 16 vCPUs (Intel Xeon).", "melt and quench of the insulator on the channel with PET-MAD, 10 runs (252 atoms): 1,099 to 1,524 s each on 16 vCPUs (AMD EPYC).", "r²SCAN relaxation of the stack in our DFT code, 10 runs (252 atoms): 132 to 512 s each on 16 vCPUs (AMD EPYC, Intel Xeon)."]}